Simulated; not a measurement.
{"material": "amorphous SiO₂/largely crystalline HfO₂ with an oxide layer of Pm", "family": "dipole layers between amorphous silica and largely crystalline hafnia", "design": {"dopant": "Pm", "codopant": null, "share": 50}, "added_cations_1e14_per_cm2": {"Pm": 7.26}, "method": "Learned potentials made this structure. NEP89 quenched the two films, and PET-MAD relaxed them, and then, with every mass set to 25 u, melted the middle of the stack at 5000 K, held it at 3200 K for 4.5 ps, cooled it to 1400 K in 9 ps and then to 100 K, and relaxed it. r²SCAN in our DFT code at 500 eV (PAW, Γ point, dipole correction) then relaxed it for up to 12 steps, towards 0.12 eV/Å. Atoms tagged 0 stayed where the potentials put them, and those tagged 2 moved as one body. The undoped stacks' and crystalline oxides' values were calculated beforehand in our DFT code, with the same PAW files. A threshold shift is the vacuum step of a blank, which is the same stack with a layer of HfO₂, less this stack's. The learned potential is poor for open 4f shells, so it melted La in place of Pm, and only the DFT relaxation tells the two apart. There Pm is trivalent, with its 4f electrons held in the core, so their levels are left out of the gap.", "check_against_measurements": "This method missed its check: for six elements, differences between mean shifts were 0.32 V off, where 0.25 was allowed and predicting no change gives 0.44. That supports a large change's direction, and not its size. The other quantities are unchecked. No measured shift was compared for Pm.", "limits": "There is no silicon channel, gate metal or fixed charge, and the layer was put at the interface by hand. The potentials have no explicit long-range electrostatics. PET-MAD's energies favour large dipoles more than r²SCAN's do, so it probably exaggerates differences between layers. The slab's free faces can set its gap. The melt's height is fixed by an assumed volume for each oxide, which the added thickness mostly repeats.", "note": "This is one small glass. Its step scatters from glass to glass by 0.6 to 1.2 V, depending on the layer, so only the mean of many is a prediction. A state's shares are as our DFT code divides it among the atoms, and another division would give other shares.", "caution": "Some of these results are doubtful; see the notes after them.", "zero_of_the_shifts": "The blank only adds HfO₂ to HfO₂, which should shift nothing, yet its vacuum step lies 0.26 ± 0.05 V from that of the stack with no layer, for an unknown cause. So the zero of these shifts is unsure by about that much, and those from the blank were mostly more negative than the measured ones.", "threshold_shift_of_all_cells_V": {"mean": -0.532, "standard_error": 0.08, "cells": 127, "mean_from_the_stack_with_no_layer": -0.267}, "r2SCAN": {"vacuum_step_hafnia_less_silica_eV": -1.181, "slab_gap_eV": 4.199, "highest_filled_state_shares": {"O": 0.94, "Si": 0.03, "Hf": 0.01, "Pm": 0.02}, "lowest_empty_state_shares": {"O": 0.4, "Si": 0.0, "Hf": 0.6, "Pm": 0.0}, "threshold_shift_V": -0.158, "largest_force_left_eV_per_angstrom": 0.733, "dopants": {"Pm": {"effective_coordination_number": 5.88, "oxygen_bond_angstrom": 2.394, "share_of_its_oxygens_on_Si": 0.59, "share_of_its_oxygens_on_Hf": 0.44}}, "Si_O_Si_bridges": 39, "oxygens_on_one_Si": 18, "O_O_bonds": 0}, "structure_from_the_learned_potentials": {"cell_angstrom": [10.5, 10.5, 30.0], "elements": "O Si O O O O Si O O O Si O O O Si O O Si O Si O Si O O O Si O Si Si O Si Si O O O O Si O O O O O Si O O O O O Si Si Si Si O O O O O O O O Si O O Si Si Si O O Si O Si O Hf O O O Hf Hf Hf O O O Hf Hf O O O Hf Hf O O Hf O O O O Hf O O Hf Hf Hf O O O O O O Hf O Hf O O O O O Hf O Hf Hf O Hf O Hf O O O O O O Hf O Hf O O O O O Hf Hf O O O O Pm Pm O O O O Pm Pm O O Pm O O O O O Pm O Pm Pm", "tags": "10101111011001011011101010001011110111000010000100101010010000010110110022222221112212211212111112211222112221112121212121212121221122121211121111111111111111111111", "positions_angstrom": [[7.273, 5.344, 14.844], [9.276, 6.598, 9.033], [1.909, 10.48, 11.013], [2.996, 5.014, 5.316], [7.352, 2.093, 14.279], [0.21, 7.613, 12.25], [3.617, 7.08, 13.586], [7.053, 1.975, 11.653], [1.563, 6.036, 7.047], [8.978, 6.416, 10.651], [1.253, 0.976, 12.119], [9.256, 2.443, 7.6], [2.486, 1.594, 9.04], [7.024, 10.186, 13.066], [8.118, 1.306, 7.489], [5.041, 1.582, 13.378], [3.855, 6.407, 12.099], [5.619, 5.34, 8.587], [4.207, 1.244, 10.944], [3.084, 0.488, 10.052], [8.959, 3.094, 10.422], [3.418, 9.474, 7.57], [4.083, 3.703, 11.995], [8.483, 7.932, 8.514], [2.14, 9.208, 16.914], [4.455, 5.193, 6.018], [5.246, 6.572, 5.656], [1.819, 4.564, 6.383], [10.364, 1.639, 15.455], [4.248, 5.209, 7.676], [3.954, 2.098, 12.307], [0.103, 3.451, 10.424], [9.951, 2.174, 16.97], [5.169, 7.032, 14.28], [0.328, 7.123, 8.979], [3.009, 8.515, 13.973], [6.627, 1.202, 13.139], [2.807, 3.202, 16.447], [0.644, 3.569, 8.887], [4.739, 2.2, 7.733], [10.146, 8.079, 6.605], [4.772, 8.794, 6.994], [10.207, 6.154, 11.852], [6.522, 4.073, 8.068], [7.016, 1.912, 6.455], [3.622, 9.763, 9.172], [6.17, 6.789, 8.114], [8.97, 0.377, 10.655], [5.922, 2.996, 6.977], [5.887, 7.631, 6.741], [8.064, 1.634, 10.365], [8.675, 8.676, 7.089], [9.841, 9.201, 16.987], [8.685, 10.321, 7.138], [0.67, 2.278, 11.338], [0.257, 4.085, 6.28], [2.465, 3.141, 6.904], [10.238, 2.899, 14.44], [2.119, 8.528, 7.423], [7.323, 1.287, 8.904], [10.026, 3.853, 7.733], [3.101, 0.407, 6.837], [5.366, 3.873, 5.717], [4.797, 5.135, 11.69], [0.922, 7.451, 7.486], [6.606, 6.38, 13.775], [9.885, 5.408, 13.269], [9.201, 5.213, 8.134], [2.791, 4.193, 17.691], [5.271, 5.252, 10.146], [3.167, 1.871, 7.585], [7.318, 8.254, 6.251], [9.71, 2.365, 23.155], [8.355, 9.369, 24.615], [3.104, 5.865, 24.625], [8.354, 5.864, 24.617], [9.722, 5.864, 23.148], [7.053, 4.112, 24.254], [9.722, 9.366, 23.146], [9.571, 5.804, 21.023], [9.544, 0.552, 18.991], [4.21, 0.849, 18.951], [1.808, 7.615, 24.255], [7.06, 7.616, 24.246], [4.17, 5.776, 20.988], [8.296, 0.629, 22.665], [5.905, 2.367, 24.683], [0.142, 2.301, 19.083], [8.335, 7.421, 20.522], [3.046, 4.107, 22.674], [0.271, 0.061, 12.965], [1.8, 0.617, 24.262], [1.622, 2.375, 20.666], [4.228, 9.54, 20.984], [6.545, 8.01, 19.683], [6.777, 0.272, 19.325], [5.231, 9.453, 19.161], [0.652, 2.365, 24.684], [5.575, 4.113, 22.87], [5.686, 2.385, 19.244], [2.786, 4.067, 20.616], [4.47, 5.865, 23.152], [0.326, 4.113, 22.872], [5.914, 5.87, 24.675], [1.652, 0.914, 18.535], [9.542, 2.317, 20.96], [3.059, 7.617, 22.671], [5.574, 0.619, 22.87], [4.458, 2.366, 23.162], [1.672, 5.749, 20.451], [2.832, 0.716, 20.5], [3.958, 7.654, 19.089], [5.916, 9.364, 24.676], [8.724, 6.572, 18.732], [5.585, 7.617, 22.858], [9.348, 3.971, 19.001], [7.053, 0.618, 24.254], [5.113, 9.486, 17.17], [4.47, 9.367, 23.154], [0.697, 9.516, 18.331], [3.096, 2.368, 24.643], [2.521, 7.609, 20.506], [8.297, 4.106, 22.666], [8.098, 4.184, 20.609], [0.663, 5.869, 24.679], [1.705, 9.516, 20.396], [3.104, 9.368, 24.626], [4.223, 2.434, 21.013], [0.326, 0.62, 22.871], [3.045, 0.629, 22.676], [5.568, 6.159, 19.524], [9.345, 0.424, 15.116], [1.802, 4.112, 24.261], [8.347, 2.367, 24.634], [2.777, 6.052, 14.511], [0.337, 7.616, 22.862], [7.051, 2.372, 20.719], [8.31, 7.617, 22.661], [8.308, 0.661, 20.592], [0.106, 5.764, 18.744], [9.108, 9.295, 20.984], [0.662, 9.362, 24.678], [3.967, 3.938, 18.83], [1.327, 0.911, 15.481], [3.978, 7.431, 16.555], [1.028, 4.758, 15.105], [7.004, 5.917, 20.994], [2.521, 5.715, 17.288], [6.16, 5.241, 12.588], [5.75, 6.164, 17.511], [7.996, 0.414, 16.911], [7.702, 4.781, 17.076], [6.543, 4.316, 19.218], [10.201, 5.46, 16.805], [3.315, 0.824, 16.621], [7.621, 7.416, 13.166], [6.563, 2.319, 17.47], [1.449, 3.916, 18.652], [0.918, 7.62, 19.031], [2.505, 1.702, 12.936], [8.297, 3.754, 13.147], [0.461, 4.895, 11.072], [8.79, 9.094, 12.026], [0.712, 9.185, 14.827]]}, "structure_after_r2SCAN": {"cell_angstrom": [10.5, 10.5, 30.0], "elements": "O Si O O O O Si O O O Si O O O Si O O Si O Si O Si O O O Si O Si Si O Si Si O O O O Si O O O O O Si O O O O O Si Si Si Si O O O O O O O O Si O O Si Si Si O O Si O Si O Hf O O O Hf Hf Hf O O O Hf Hf O O O Hf Hf O O Hf O O O O Hf O O Hf Hf Hf O O O O O O Hf O Hf O O O O O Hf O Hf Hf O Hf O Hf O O O O O O Hf O Hf O O O O O Hf Hf O O O O Pm Pm O O O O Pm Pm O O Pm O O O O O Pm O Pm Pm", "tags": "10101111011001011011101010001011110111000010000100101010010000010110110022222221112212211212111112211222112221112121212121212121221122121211121111111111111111111111", "positions_angstrom": [[7.246, 4.995, 14.711], [9.276, 6.598, 9.033], [1.952, 10.422, 10.995], [2.996, 5.014, 5.316], [7.307, 2.106, 14.359], [0.033, 7.495, 12.355], [3.538, 6.958, 13.463], [7.006, 1.981, 11.726], [1.563, 6.036, 7.047], [8.952, 6.31, 10.628], [1.211, 0.874, 12.072], [9.256, 2.443, 7.6], [2.486, 1.594, 9.04], [6.658, 10.197, 13.161], [8.118, 1.306, 7.489], [4.948, 1.773, 13.426], [3.855, 6.381, 11.966], [5.619, 5.34, 8.587], [4.199, 1.24, 10.973], [3.098, 0.488, 10.048], [8.925, 3.014, 10.458], [3.418, 9.474, 7.57], [3.942, 3.72, 11.948], [8.483, 7.932, 8.514], [1.989, 8.023, 16.497], [4.455, 5.193, 6.018], [5.246, 6.572, 5.656], [1.819, 4.564, 6.383], [10.239, 0.759, 14.98], [4.248, 5.209, 7.676], [3.865, 2.119, 12.297], [0.077, 3.384, 10.406], [9.71, 1.049, 16.544], [5.005, 6.604, 14.254], [0.328, 7.123, 8.979], [3.072, 8.446, 13.815], [6.486, 1.255, 13.231], [2.998, 1.798, 16.079], [0.644, 3.569, 8.887], [4.739, 2.2, 7.733], [10.146, 8.079, 6.605], [4.772, 8.794, 6.994], [10.12, 6.037, 11.84], [6.522, 4.073, 8.068], [7.016, 1.912, 6.455], [3.622, 9.763, 9.172], [6.17, 6.789, 8.114], [8.774, 0.258, 10.785], [5.922, 2.996, 6.977], [5.887, 7.631, 6.741], [7.988, 1.56, 10.417], [8.675, 8.676, 7.089], [9.752, 8.199, 16.381], [8.685, 10.321, 7.138], [0.638, 2.16, 11.242], [0.257, 4.085, 6.28], [2.465, 3.141, 6.904], [10.222, 2.212, 14.194], [2.119, 8.528, 7.423], [7.323, 1.287, 8.904], [10.026, 3.853, 7.733], [3.101, 0.407, 6.837], [5.366, 3.873, 5.717], [4.775, 5.08, 11.633], [0.922, 7.451, 7.486], [6.549, 6.149, 13.792], [9.848, 5.167, 13.218], [9.201, 5.213, 8.134], [2.719, 2.9, 17.173], [5.257, 5.186, 10.113], [3.167, 1.871, 7.585], [7.318, 8.254, 6.251], [9.498, 1.153, 22.669], [8.143, 8.156, 24.129], [2.892, 4.652, 24.139], [8.142, 4.652, 24.13], [9.51, 4.651, 22.662], [6.841, 2.9, 23.768], [9.51, 8.154, 22.66], [9.361, 4.603, 20.539], [9.382, -0.643, 18.508], [4.048, -0.324, 18.451], [1.596, 6.402, 23.769], [6.847, 6.403, 23.76], [3.952, 4.574, 20.538], [8.084, -0.584, 22.179], [5.693, 1.154, 24.197], [-0.009, 1.123, 18.584], [8.109, 6.21, 20.037], [2.834, 2.895, 22.188], [0.267, -0.127, 12.838], [1.588, -0.596, 23.776], [1.435, 1.195, 20.186], [4.049, 8.369, 20.501], [6.329, 6.779, 19.223], [6.642, -0.955, 18.814], [5.078, 8.27, 18.708], [0.44, 1.153, 24.198], [5.363, 2.9, 22.384], [5.517, 1.198, 18.728], [2.599, 2.872, 20.136], [4.258, 4.653, 22.666], [0.114, 2.9, 22.386], [5.702, 4.658, 24.189], [1.489, -0.298, 18.104], [9.352, 1.12, 20.467], [2.847, 6.405, 22.184], [5.362, -0.593, 22.384], [4.246, 1.154, 22.675], [1.456, 4.525, 19.93], [2.648, -0.475, 20.002], [3.75, 6.435, 18.654], [5.704, 8.151, 24.19], [8.514, 5.387, 18.241], [5.373, 6.404, 22.372], [9.181, 2.788, 18.509], [6.841, -0.595, 23.768], [4.874, 8.289, 16.755], [4.258, 8.154, 22.668], [0.534, 8.333, 17.842], [2.884, 1.156, 24.157], [2.295, 6.391, 20.034], [8.085, 2.894, 22.18], [7.924, 2.968, 20.114], [0.451, 4.656, 24.193], [1.52, 8.298, 19.924], [2.892, 8.156, 24.14], [4.03, 1.225, 20.528], [0.114, -0.593, 22.385], [2.833, -0.584, 22.19], [5.36, 4.912, 19.065], [9.102, -0.385, 14.57], [1.589, 2.9, 23.775], [8.134, 1.154, 24.148], [2.442, 6.0, 14.23], [0.125, 6.403, 22.376], [6.864, 1.155, 20.212], [8.098, 6.405, 22.175], [8.137, -0.542, 20.107], [-0.121, 4.565, 18.266], [8.913, 8.082, 20.492], [0.45, 8.15, 24.192], [3.838, 2.842, 18.411], [1.144, -0.056, 15.192], [3.768, 6.262, 16.308], [0.996, 4.08, 14.671], [6.803, 4.683, 20.52], [2.456, 4.364, 16.542], [6.178, 5.122, 12.475], [5.517, 4.931, 17.066], [7.993, -0.643, 16.509], [7.442, 3.633, 16.574], [6.409, 3.114, 18.703], [10.079, 4.331, 16.316], [3.195, -0.466, 16.152], [7.467, 7.352, 13.348], [6.47, 1.114, 17.009], [1.329, 2.704, 18.086], [0.741, 6.411, 18.497], [2.405, 1.718, 12.9], [8.196, 3.649, 13.058], [0.458, 4.823, 11.069], [8.575, 9.221, 12.419], [0.738, 8.307, 14.405]]}, "notes_on_the_results": {"known_limit": "Where our DFT code holds a lanthanide's 4f shell in the core, it uses pslibrary's PAW files with an added f projector. That projector was set by agreement with VASP, so a repeat in VASP isn't wholly independent. "}, "run_times": ["melt and quench of 2 cells with the learned potential PET-MAD, 64 runs (164 atoms): 2,072 to 5,028 s each on 4 vCPUs (AMD EPYC, Intel Xeon).", "r²SCAN relaxation in our DFT code, 128 runs (164 atoms): 156 to 1,005 s each on 16 vCPUs (AMD EPYC, Intel Xeon).", "HSE06 single point in our DFT code, 4 runs (164 atoms): 430 to 716 s each on 16 vCPUs (AMD EPYC, Intel Xeon)."]}